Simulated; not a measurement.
{"formula": "ZrTaNi", "space_group": "Fmmm", "property": "orbital make-up of the electronic states", "method": {"name": "r²SCAN, with Löwdin's projections of the states", "program": "our DFT code", "known_error": "In our tests on 61 crystals, our DFT code and VASP agreed within 0.05 eV on a centre and 1 point on a share nine times in ten, but another choice of orbitals often changes a share by 10 to 60% of itself, and typically moves a centre by 0.1 eV, or by 0.3 for an early metal's d and 0.7 for a metal's p."}, "notes": ["Our DFT code projects the states on free atoms' orbitals, made orthogonal by Löwdin's method, and our own script averages over energy, so counts and shares are approximate.", "A shell's centre is the mean energy of the middle 80% of its filled states, over all its element's atoms, and its marks are the means around their 10% and 90% points. Its count includes its share of the bonds, so a formally empty shell has one too.", "Energies are from the Fermi level, and states are counted down to −12 eV, or −17 for Zr 4d and Ta 5d. A shell may have gaps between its marks, so its centre is a mean and needn't be a level. Weight in a distant band can pull a mark far out, and the centre too.", "Densities of states are of both spins, and are converged to about 5%, except beside narrow peaks and in dips. Those at the Fermi level are averaged over about 0.1 eV, so beside a steep edge they take in its tail.", "The rest of the states lies in shells that aren't named, such as most elements' outer s, or in no orbital, as between the atoms. Most metals' empty p shells aren't projected on, so their neighbours' counts and shares take in part of that weight.", "These states are calculated without spin–orbit coupling, which would split Ta 5d."], "values": {"filled_shells": {"Zr 4d": {"electrons_per_atom": 3.2, "centre_eV": -1.95, "lower_mark_eV": -4.3, "upper_mark_eV": -0.4}, "Ta 5d": {"electrons_per_atom": 4.0, "centre_eV": -1.88, "lower_mark_eV": -4.0, "upper_mark_eV": -0.4}, "Ni 3d": {"electrons_per_atom": 8.7, "centre_eV": -2.64, "lower_mark_eV": -3.7, "upper_mark_eV": -1.3}}, "states_at_the_fermi_level_per_eV_per_atom": 0.77, "mean_states_per_eV_per_atom_in_ranges_from_the_fermi_level": {"−1.5 to 0 eV": 1.12, "−0.3 to 0 eV": 0.77, "0 to 0.3 eV": 0.85, "0 to 1.5 eV": 0.87}, "shares_at_the_fermi_level_percent": {"Ta 5d": 39, "Zr 4d": 31, "Ni 3d": 14, "the rest": 16}, "states_at_the_fermi_level_per_eV_per_atom_of_its_element": {"Zr 4d": 0.71, "Ta 5d": 0.89, "Ni 3d": 0.33}}, "structure": {"cell": {"a": 5.002, "b": 8.841, "c": 9.033}, "sites": [["Zr", "8h", 0, 0.1597, 0], ["Ta", "8i", 0, 0, 0.3391], ["Ni", "8f", 0.25, 0.25, 0.25]], "relaxed_in": "r²SCAN", "starting_structure": "a calculated one from the Alexandria database"}, "ground_state": {"method": "r²SCAN", "program": "our DFT code", "energy_above_hull_meV_per_atom": 51, "magnetic_order": "none"}, "notes_on_the_results": {"notes": ["Within 1.5 eV of the Fermi level the density of states, per eV and atom and averaged over about 0.1 eV, is highest (1.45) at −0.80 eV. It stays above half of that from −1.48 to +1.28 eV. Within 1.5 eV of the Fermi level it is lowest (0.70) at the lower end of that range."]}, "run_times": {"this_property": ["Our DFT code, r²SCAN single point with density of states (6 atoms, 9×9×9 k-mesh, 17×17×17 k-mesh for the density of states): 22 s on 16 vCPUs (AMD EPYC)."]}}